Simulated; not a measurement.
{"material": "amorphous SiO₂/largely crystalline HfO₂ with an oxide layer of 50% Li and 50% Ta", "family": "dipole layers between amorphous silica and largely crystalline hafnia", "design": {"dopant": "Li", "codopant": "Ta", "share": 50}, "added_cations_1e14_per_cm2": {"Li": 3.63, "Ta": 3.63}, "method": "Learned potentials made this structure. NEP89 quenched the two films, and PET-MAD relaxed them, and then, with every mass set to 25 u, melted the middle of the stack at 5000 K, held it at 3200 K for 4.5 ps, cooled it to 1400 K in 9 ps and then to 100 K, and relaxed it. r²SCAN at 500 eV (PAW, Γ point, dipole correction) then relaxed it for up to 12 steps, towards 0.12 eV/Å. Atoms tagged 0 stayed where the potentials put them, and those tagged 2 moved as one body. The undoped stacks' and crystalline oxides' values were calculated beforehand in the DFT code, with the same PAW files. A threshold shift is the vacuum step of a blank, which is the same stack with a layer of HfO₂, less this stack's.", "check_against_measurements": "This method missed its check: for six elements, differences between mean shifts were 0.32 V off, where 0.25 was allowed and predicting no change gives 0.44. That supports a large change's direction, and not its size. The other quantities are unchecked. No measured shift was compared for Li.", "limits": "There is no silicon channel, gate metal or fixed charge, and the layer was put at the interface by hand. The potentials have no explicit long-range electrostatics. PET-MAD's energies favour large dipoles more than r²SCAN's do, so it probably exaggerates differences between layers. The slab's free faces can set its gap. The melt's height is fixed by an assumed volume for each oxide, which the added thickness mostly repeats.", "note": "This is one small glass. Its step scatters from glass to glass by 0.6 to 1.2 V, depending on the layer, so only the mean of many is a prediction. A state's shares are as the DFT code divides it among the atoms, and another division would give other shares.", "zero_of_the_shifts": "The blank only adds HfO₂ to HfO₂, which should shift nothing, yet its vacuum step lies 0.26 ± 0.05 V from that of the stack with no layer, for an unknown cause. So the zero of these shifts is unsure by about that much, and those from the blank were mostly more negative than the measured ones.", "threshold_shift_of_all_cells_V": {"mean": -0.584, "standard_error": 0.069, "cells": 128, "mean_from_the_stack_with_no_layer": -0.319}, "r2SCAN": {"vacuum_step_hafnia_less_silica_eV": -1.151, "slab_gap_eV": 4.031, "highest_filled_state_shares": {"O": 0.94, "Si": 0.0, "Hf": 0.05, "Li": 0.0, "Ta": 0.01}, "lowest_empty_state_shares": {"O": 0.36, "Si": 0.0, "Hf": 0.15, "Li": 0.0, "Ta": 0.48}, "threshold_shift_V": -0.626, "largest_force_left_eV_per_angstrom": 0.106, "dopants": {"Li": {"effective_coordination_number": 3.18, "oxygen_bond_angstrom": 1.975, "share_of_its_oxygens_on_Si": 0.5, "share_of_its_oxygens_on_Hf": 0.75}, "Ta": {"effective_coordination_number": 5.73, "oxygen_bond_angstrom": 1.987, "share_of_its_oxygens_on_Si": 0.22, "share_of_its_oxygens_on_Hf": 0.78}}, "Si_O_Si_bridges": 42, "oxygens_on_one_Si": 12, "O_O_bonds": 0}, "structure_from_the_learned_potentials": {"cell_angstrom": [10.5, 10.5, 29.0], "elements": "O O Si O Si Si Si O O O O Si O O O O O O O Si O Si O Si O Si Si O O Si O Si O O O O O Si O O Si O Si Si O O Si O O O O Si Si O O O Si O Si O O O O O O O O Si O Si Si O O O O O Hf O O Hf Hf Hf O O Hf O O O O O Hf O O Hf Hf Hf Hf O O O O O Hf O Hf O O O Hf O O O O O O O Hf Hf Hf Hf Hf O Hf Hf O O O O O O Hf O O Hf O O O Hf O O Hf O O O O Li O O O O Ta Ta Ta Li O O O Li O O Li O Ta O", "tags": "10101110010010010110101010010010010000111011101000000100111001110110001011212111111121122221121212111121122121122222111111212111111121111221111111111111111111111111", "positions_angstrom": [[3.324, 1.286, 9.999], [4.858, 1.587, 7.636], [4.874, 6.699, 9.561], [4.294, 5.002, 6.714], [9.549, 5.03, 11.91], [0.414, 2.458, 12.685], [1.219, 6.326, 15.788], [9.667, 4.363, 6.118], [8.791, 8.791, 8.262], [4.001, 4.011, 14.62], [9.619, 6.216, 7.782], [8.195, 3.984, 6.739], [4.303, 5.429, 10.382], [8.882, 0.385, 5.167], [7.023, 5.058, 6.383], [8.509, 4.882, 10.683], [2.601, 3.229, 5.902], [5.464, 7.682, 10.751], [8.269, 2.337, 10.651], [2.325, 1.642, 6.003], [8.523, 1.067, 14.299], [7.65, 1.052, 6.013], [3.046, 0.962, 12.557], [9.894, 7.629, 8.518], [10.164, 7.592, 10.118], [5.708, 5.776, 6.971], [1.197, 8.036, 6.242], [0.556, 7.699, 12.74], [0.794, 8.129, 7.84], [0.125, 5.529, 6.688], [8.962, 6.143, 12.97], [8.999, 10.402, 8.268], [2.305, 1.253, 7.606], [0.493, 5.534, 11.367], [0.942, 1.291, 5.261], [7.701, 0.554, 7.565], [5.988, 5.991, 8.558], [3.509, 1.893, 8.513], [6.33, 8.545, 13.325], [7.877, 10.448, 11.785], [5.211, 4.243, 11.03], [0.524, 9.231, 5.39], [5.133, 7.895, 12.361], [3.015, 2.073, 11.422], [5.287, 1.877, 16.322], [8.339, 3.732, 8.336], [9.82, 7.298, 13.722], [3.242, 3.494, 8.523], [4.696, 9.592, 7.079], [5.389, 7.23, 6.309], [7.774, 2.646, 5.96], [4.857, 0.524, 6.378], [4.173, 8.086, 6.987], [6.204, 3.645, 9.89], [3.883, 7.493, 8.48], [3.593, 0.827, 5.394], [7.82, 3.668, 9.864], [3.072, 0.979, 15.31], [0.839, 7.123, 11.172], [1.544, 5.079, 7.348], [6.196, 0.616, 5.48], [1.581, 2.808, 11.586], [1.007, 2.227, 14.175], [2.303, 7.568, 10.892], [0.556, 6.672, 5.622], [9.45, 0.291, 9.739], [9.825, 3.654, 12.703], [10.387, 0.167, 5.747], [2.803, 8.039, 6.126], [2.924, 4.26, 7.118], [8.937, 0.959, 11.089], [10.269, 0.291, 7.358], [4.68, 9.474, 17.403], [8.462, 1.078, 21.0], [6.016, 4.578, 22.009], [4.159, 8.942, 15.159], [1.741, 6.324, 22.986], [4.914, 6.351, 20.54], [0.363, 4.554, 19.839], [1.312, 6.303, 19.348], [5.989, 8.324, 15.876], [4.182, 0.032, 13.863], [4.605, 6.621, 13.19], [8.399, 8.025, 20.975], [9.426, 1.075, 22.764], [5.208, 4.459, 17.997], [2.818, 0.955, 19.224], [6.014, 1.077, 22.016], [8.212, 2.825, 23.11], [3.071, 8.076, 22.947], [6.904, 6.33, 21.391], [2.331, 2.554, 17.284], [2.338, 7.364, 15.219], [1.741, 9.821, 22.99], [3.952, 8.075, 21.083], [6.904, 2.826, 21.391], [1.491, 2.874, 19.183], [8.21, 6.319, 23.106], [7.372, 6.166, 19.398], [10.288, 6.807, 15.195], [9.804, 9.808, 18.206], [7.832, 4.446, 17.472], [9.428, 4.576, 22.751], [0.384, 1.067, 19.665], [5.601, 5.015, 14.122], [3.067, 1.073, 22.937], [10.49, 2.817, 22.048], [7.549, 9.873, 19.424], [6.904, 9.827, 21.394], [8.466, 4.575, 20.974], [2.433, 6.442, 21.11], [8.21, 9.821, 23.117], [10.489, 6.323, 22.05], [10.488, 9.821, 22.059], [6.014, 8.077, 22.018], [0.701, 4.57, 23.824], [3.92, 4.611, 21.004], [3.996, 1.091, 21.007], [8.954, 1.05, 18.949], [6.174, 2.778, 18.018], [6.456, 5.914, 17.576], [7.272, 7.907, 17.465], [9.426, 8.076, 22.76], [8.788, 8.157, 18.935], [3.069, 4.577, 22.936], [0.341, 8.087, 19.732], [9.924, 2.918, 18.377], [2.431, 9.746, 21.083], [7.791, 1.654, 17.106], [2.74, 4.624, 19.302], [3.739, 0.813, 17.374], [2.056, 9.832, 17.217], [0.701, 1.076, 23.833], [2.435, 3.098, 15.328], [7.584, 2.822, 19.473], [7.0, 9.968, 15.511], [2.455, 2.756, 21.078], [1.74, 2.822, 22.984], [0.7, 8.07, 23.831], [4.952, 9.78, 20.53], [1.315, 9.797, 19.222], [2.905, 8.078, 19.015], [6.472, 6.339, 15.441], [4.943, 2.895, 20.569], [4.194, 3.134, 11.584], [5.833, 9.917, 18.744], [4.643, 6.987, 17.059], [9.722, 6.236, 18.465], [5.976, 0.873, 13.742], [6.142, 4.66, 12.271], [7.015, 1.742, 15.323], [7.703, 9.978, 13.616], [3.169, 8.132, 16.953], [2.734, 7.482, 13.238], [1.593, 6.739, 17.349], [6.895, 3.504, 14.84], [4.003, 9.067, 12.41], [1.25, 0.373, 15.453], [10.184, 1.126, 12.103], [5.233, 1.219, 18.753], [3.055, 9.206, 10.735], [9.007, 8.675, 13.952], [9.005, 4.533, 19.041], [1.387, 4.765, 15.583]]}, "structure_after_r2SCAN": {"cell_angstrom": [10.5, 10.5, 29.0], "elements": "O O Si O Si Si Si O O O O Si O O O O O O O Si O Si O Si O Si Si O O Si O Si O O O O O Si O O Si O Si Si O O Si O O O O Si Si O O O Si O Si O O O O O O O O Si O Si Si O O O O O Hf O O Hf Hf Hf O O Hf O O O O O Hf O O Hf Hf Hf Hf O O O O O Hf O Hf O O O Hf O O O O O O O Hf Hf Hf Hf Hf O Hf Hf O O O O O O Hf O O Hf O O O Hf O O Hf O O O O Li O O O O Ta Ta Ta Li O O O Li O O Li O Ta O", "tags": "10101110010010010110101010010010010000111011101000000100111001110110001011212111111121122221121212111121122121122222111111212111111121111221111111111111111111111111", "positions_angstrom": [[3.281, 1.283, 9.987], [4.858, 1.587, 7.636], [4.855, 6.689, 9.553], [4.294, 5.002, 6.714], [9.429, 5.072, 11.85], [0.265, 2.492, 12.61], [0.978, 6.387, 15.782], [9.667, 4.363, 6.118], [8.791, 8.791, 8.262], [3.779, 4.053, 14.58], [9.619, 6.216, 7.782], [8.195, 3.984, 6.739], [4.244, 5.422, 10.337], [8.882, 0.385, 5.167], [7.023, 5.058, 6.383], [8.376, 4.924, 10.638], [2.601, 3.229, 5.902], [5.406, 7.671, 10.753], [8.183, 2.352, 10.615], [2.325, 1.642, 6.003], [8.32, 1.081, 14.246], [7.65, 1.052, 6.013], [2.851, 0.967, 12.508], [9.894, 7.629, 8.518], [10.144, 7.613, 10.114], [5.708, 5.776, 6.971], [1.197, 8.036, 6.242], [0.508, 7.68, 12.728], [0.794, 8.129, 7.84], [0.125, 5.529, 6.688], [8.85, 6.202, 12.888], [8.999, 10.402, 8.268], [2.305, 1.253, 7.606], [0.397, 5.53, 11.332], [0.942, 1.291, 5.261], [7.701, 0.554, 7.565], [5.988, 5.991, 8.558], [3.509, 1.893, 8.513], [6.219, 8.502, 13.294], [7.702, 10.479, 11.714], [5.113, 4.223, 11.007], [0.524, 9.231, 5.39], [5.004, 7.902, 12.339], [2.878, 2.083, 11.375], [5.055, 1.821, 16.227], [8.339, 3.732, 8.336], [9.704, 7.352, 13.646], [3.242, 3.494, 8.523], [4.696, 9.592, 7.079], [5.389, 7.23, 6.309], [7.774, 2.646, 5.96], [4.857, 0.524, 6.378], [4.173, 8.086, 6.987], [6.11, 3.616, 9.867], [3.883, 7.493, 8.48], [3.593, 0.827, 5.394], [7.731, 3.678, 9.834], [2.824, 1.042, 15.275], [0.799, 7.105, 11.163], [1.544, 5.079, 7.348], [6.196, 0.616, 5.48], [1.423, 2.794, 11.481], [0.845, 2.314, 14.105], [2.273, 7.524, 10.895], [0.556, 6.672, 5.622], [9.408, 0.299, 9.746], [9.676, 3.686, 12.627], [10.387, 0.167, 5.747], [2.803, 8.039, 6.126], [2.924, 4.26, 7.118], [8.812, 0.964, 11.063], [10.269, 0.291, 7.358], [4.374, 9.561, 17.374], [8.069, 1.157, 20.98], [5.624, 4.645, 21.985], [3.936, 8.984, 15.119], [1.349, 6.392, 22.962], [4.532, 6.418, 20.505], [-0.001, 4.614, 19.836], [0.938, 6.366, 19.333], [5.748, 8.361, 15.856], [3.967, 0.084, 13.852], [4.431, 6.636, 13.152], [8.009, 8.078, 20.949], [9.034, 1.143, 22.74], [4.864, 4.458, 17.837], [2.48, 1.011, 19.195], [5.622, 1.145, 21.992], [7.82, 2.893, 23.087], [2.679, 8.143, 22.924], [6.512, 6.398, 21.367], [2.018, 2.603, 17.249], [2.135, 7.388, 15.228], [1.349, 9.889, 22.966], [3.57, 8.15, 21.06], [6.512, 2.894, 21.368], [1.143, 2.938, 19.145], [7.818, 6.387, 23.082], [6.996, 6.183, 19.387], [10.074, 6.894, 15.153], [9.476, 9.881, 18.197], [7.508, 4.505, 17.438], [9.036, 4.643, 22.727], [0.036, 1.132, 19.666], [5.394, 5.026, 14.094], [2.675, 1.141, 22.913], [10.098, 2.885, 22.024], [7.195, 9.941, 19.404], [6.512, 9.895, 21.37], [8.084, 4.626, 20.953], [2.054, 6.505, 21.092], [7.818, 9.889, 23.093], [10.097, 6.391, 22.026], [10.096, 9.889, 22.035], [5.622, 8.145, 21.994], [0.309, 4.638, 23.8], [3.532, 4.678, 20.991], [3.608, 1.163, 21.005], [8.621, 1.121, 18.943], [5.904, 2.827, 17.878], [6.113, 5.95, 17.565], [6.982, 7.948, 17.453], [9.034, 8.143, 22.736], [8.454, 8.243, 18.923], [2.677, 4.645, 22.912], [-0.004, 8.164, 19.726], [9.587, 2.982, 18.363], [2.054, 9.82, 21.066], [7.543, 1.668, 17.058], [2.375, 4.689, 19.263], [3.427, 0.886, 17.345], [1.746, 9.902, 17.17], [0.309, 1.143, 23.809], [2.205, 3.174, 15.309], [7.213, 2.891, 19.436], [6.817, 9.954, 15.438], [2.06, 2.823, 21.053], [1.348, 2.89, 22.96], [0.308, 8.137, 23.807], [4.578, 9.857, 20.492], [0.979, 9.871, 19.182], [2.567, 8.167, 19.002], [6.173, 6.365, 15.444], [4.542, 2.959, 20.595], [4.048, 3.153, 11.562], [5.474, 10.043, 18.742], [4.362, 7.075, 17.084], [9.369, 6.307, 18.475], [5.781, 0.859, 13.677], [6.015, 4.646, 12.264], [6.802, 1.731, 15.262], [7.532, 9.983, 13.54], [2.887, 8.21, 16.954], [2.614, 7.514, 13.275], [1.271, 6.821, 17.343], [6.653, 3.509, 14.847], [3.905, 9.102, 12.39], [0.984, 0.469, 15.398], [10.025, 1.136, 12.113], [4.905, 1.354, 18.703], [2.934, 9.205, 10.754], [8.923, 8.757, 13.803], [8.648, 4.593, 19.036], [1.146, 4.828, 15.567]]}, "run_times": ["melt and quench of 2 cells with the learned potential PET-MAD, 64 runs (164 atoms): 1,994 to 6,087 s each on 4 vCPUs (AMD EPYC, Intel Xeon).", "r²SCAN relaxation, 128 runs (164 atoms): 133 to 857 s each on 16 vCPUs (AMD EPYC, Intel Xeon).", "HSE06 single point, 4 runs (164 atoms): 592 to 781 s each on 16 vCPUs (AMD EPYC, Intel Xeon)."]}